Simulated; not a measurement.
{"formula": "CsEr2Cu3S5", "space_group": "Cmcm", "property": "lattice thermal conductivity", "of": {"temperature_K": 300}, "method": {"name": "harmonic phonons by finite displacements in r²SCAN", "program": "Our DFT code for the forces and phonopy 4.13 for the interpolation, with our own scripts for the force constants and sums", "known_error": "In our tests of r²SCAN, 11 of 136 crystals with a measured structure had an imaginary mode, and in 7 crystals whose lowest mode was at 20i to 73i cm⁻¹, VASP's lay within 9 cm⁻¹ of it."}, "notes": ["Our tests of these vibrations against measurement had no crystal with a partly filled 4f shell in the core.", "The remaining notes are on the crystal's structure and ground state.", "Er is calculated as trivalent, with its 4f electrons held in the core, so their moment and levels are left out. Its PAW file is pslibrary's, regenerated with an added f projector that was set by agreement with VASP.", "r²SCAN puts Cu's and Ag's filled d levels too high, so such a compound's gap is typically 0.6 to 1.1 eV too narrow, and can close."], "caution": "Some of these results are doubtful; see the notes after them.", "values": {"conductivity_W_per_m_K": null}, "structure": {"cell": {"a": 3.925, "b": 13.977, "c": 16.665}, "sites": [["Cs", "4c", 0, 0.0634, 0.25], ["Er", "8f", 0, 0.1929, 0.5921], ["Cu", "4c", 0, 0.3445, 0.25], ["Cu", "8f", 0, 0.4173, 0.5364], ["S", "4c", 0, 0.7692, 0.25], ["S", "8f", 0, 0.1695, 0.0676], ["S", "8f", 0, 0.4366, 0.1084]], "relaxed_in": "r²SCAN", "starting_structure": "a measured one from the Crystallography Open Database"}, "ground_state": {"method": "r²SCAN", "program": "our DFT code", "energy_above_hull_meV_per_atom": 0, "magnetic_order_without_4f_moments": "none"}, "notes_on_the_results": {"notes": ["No conductivity was calculated, since the Boltzmann equation needs every phonon to be real.", "There are imaginary modes at 6 of the 6 wavevectors that were calculated. The lowest calculated mode is 57i cm⁻¹ at Γ. It has 85% of its kinetic energy on Cu, and moves the atoms mostly along c. Cu moves furthest. So the crystal would distort at 0 K, unless zero-point motion prevents it. Heat can make such a structure stable, which harmonic phonons can't show."]}, "run_times": {"this_property": ["Our DFT code, r²SCAN single point, 95 runs: from 15 s (22 atoms, 64 k-points) to 3.1 min (44 atoms, 32 k-points) on 16 vCPUs, summing to 2.0 h.", "Our DFT code, r²SCAN DFPT permittivity and Born charges with their ground state (22 atoms, 48 k-points, 336-point k-mesh for the field's response in a reduced basis): 15 min on 16 vCPUs (Intel Xeon).", "phonopy, phonon spectrum and thermal properties from given force constants (22 atoms): 12 s on 4 vCPUs (Intel Xeon).", "phonopy, phonon density of states from given force constants (22 atoms): 3 s on 4 vCPUs (AMD EPYC).", "Together these used 36 vCPU-hours."]}}